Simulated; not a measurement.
{"formula": "CsLiS", "space_group": "P4/nmm", "property": "refractive index and optical absorption", "method": {"name": "r²SCAN+rVV10 by independent particles, moved to HSE06's gap, without excitons, local fields, phonons or spin–orbit coupling", "program": "dft", "known_error": "In our tests on 54 crystals with direct gaps over 1.2 eV, it missed the refractive index measured below the gap by 3% on average, while Abbe numbers were about a quarter too high, and absorption near the edge was often only half the measured."}, "notes": ["The onsets share the error of HSE06's gap. In our tests on 150 semiconductors to which it gave 1 to 4 eV, HSE06 missed the measured gap by 0.3 eV on average, and was up to about 1 eV too narrow in ionic ones.", "The remaining notes are on the crystal's structure and ground state.", "The gap in r²SCAN+rVV10 is typically 20 to 30% too narrow, by our tests."], "values": {"refractive_index_at_long_wavelengths": 1.99, "electronic_permittivity": 3.97, "refractive_index_at_589_nm": 2.06, "refractive_index_at_589_nm_by_polarisation": {"across c": 2.06, "along c": 2.05}, "birefringence_at_long_wavelengths": 0.005, "birefringence_at_589_nm": 0.009, "abbe_number": 20, "onset_of_direct_absorption_at_1_per_μm_eV": 3.49, "onset_above_band_gap_eV": 0.03, "onset_of_direct_absorption_at_10_per_μm_eV": 4.75, "direct_absorption_at_589_nm_per_μm": 0, "efficiency_of_an_ideal_solar_cell_0.5_μm_thick_by_direct_absorption_percent": 1.0}, "structure": {"origin_choice": 2, "cell": {"a": 4.44, "c": 7.721}, "sites": [["Cs", "2c", 0.25, 0.25, 0.3438], ["Li", "2a", 0.75, 0.25, 0], ["S", "2c", 0.25, 0.25, 0.8389]], "relaxed_in": "r²SCAN+rVV10", "starting_structure": "a calculated one from the Alexandria database"}, "ground_state": {"method": "r²SCAN+rVV10", "program": "dft", "energy_above_hull_meV_per_atom": 0, "magnetic_order": "none"}, "notes_on_the_results": {"notes": ["Every transition is moved up by 0.67 eV, which makes the least direct gap 3.45 eV, as in HSE06. That is also its band gap.", "The transition across r²SCAN+rVV10's least direct gap, at Z, is weak: its Kane energy 2|p|²/m is 0.80 eV, as a mean over polarisations (1.2 across c and 0.00 along c). That is summed over the 2 transitions within about 0.03 eV of the lowest. The first transition at that point whose mean Kane energy is 1 eV or more lies 2.77 eV higher.", "Some polarisation reaches 1 per μm at 3.47 eV, and at 4.61 eV all of them do, a spread of 1.14 eV. By axis, it is first reached at 3.47 eV across c and 4.61 eV along c. In between, the strongest absorption falls back to 1.5 per μm, at 3.86 eV.", "Up to 10 eV, the mean ε₂, smoothed by 0.1 eV, has peaks of 4.2 at 5.4 eV and 9.2 at 6.4 eV."]}, "run_times": {"this_property": ["HSE06 single point with band energies (6 atoms, 75 k-points, bands at 4 k-points): 12 s on 16 vCPUs (Intel Xeon).", "r²SCAN+rVV10 single point with independent-particle optics (6 atoms, 100 k-points, 50-point k-mesh for the optics, 47 bands, k·p interpolation between the k-points): 14 s on 4 vCPUs (Intel Xeon).", "r²SCAN+rVV10 single point with independent-particle optics (6 atoms, 100 k-points, 1 k-point for the optics, 13 empty bands): 8 s on 4 vCPUs (Intel Xeon).", "Together these used 4.7 vCPU-minutes."]}}